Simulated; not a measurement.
{"formula": "Cs2AuPS4", "space_group": "Pbcm", "property": "Mössbauer parameters", "of": {"nucleus": "197Au"}, "method": {"name": "r²SCAN+rVV10", "program": "dft", "known_error": "Those of linear gold(I) were 11 to 38% too small, and those of square-planar gold(III) up to 1.9 mm/s off, most of all where the measured one is near zero."}, "notes": ["Spin–orbit coupling is left out, which can move the gradients at and beside Au. In our tests it moved some heavy elements' by next to nothing, and Bi's in Bi₂Se₃ by over half.", "The line was fitted to shifts from −1.47 to +2.45 mm/s, so one outside that range may be further off.", "The remaining notes are on the crystal's structure and ground state.", "The gap in r²SCAN+rVV10 is typically 20 to 30% too narrow, by our tests."], "structure": {"cell": {"a": 6.851, "b": 20.105, "c": 7.018}, "sites": [["Cs", "4d", 0.1031, 0.1642, 0.25], ["Cs", "4d", 0.293, 0.4854, 0.25], ["Au", "4c", 0.6092, 0.25, 0], ["P", "4d", 0.2244, 0.8868, 0.25], ["S", "4d", 0.0319, 0.3382, 0.25], ["S", "4d", 0.2041, 0.9871, 0.25], ["S", "8e", 0.3873, 0.6359, 0.5056]], "relaxed_in": "r²SCAN+rVV10", "starting_structure": "a calculated one from the Materials Project"}, "values": {"sites": {"Au": {"isomer_shift_mm_per_s": null, "quadrupole_splitting_mm_per_s": -5.85, "Vzz_1e21_V_per_m2": -55.2, "asymmetry": 0.01, "Vzz_axis": "along b (towards a neighbouring S)"}}}, "ground_state": {"method": "r²SCAN+rVV10", "program": "dft", "energy_above_hull_meV_per_atom": 0, "magnetic_order": "none"}, "notes_on_the_results": {"notes": ["The parameters are for atoms at rest. Velocities are for the γ ray of 77.3 keV. The splitting has the sign of eQVzz, for the ground level's tabulated quadrupole moment Q of +547 mb (Stone, IAEA, INDC(NDS)-0833, 2021).", "At Au the isomer shift comes out as +2.88 mm/s.", "By Löwdin's projections in the DFT code, Au's d orbitals hold 9.66 electrons, and dxy + dx²−y² − (dxz + dyz)/2 − dz² is +0.26, with z along the axis of Vzz. These counts move charge from anions to cations, so they compare only between sites with like neighbours, and to about 0.03 electron. A positive imbalance makes Vzz more positive, but uneven p orbitals, which aren't counted, often outweigh it.", "The isomer shift is against a source in Pt, from the density at the nucleus by a straight line that is fitted to the measured shifts of 12 sites. It misses those by nearly a fifth of their range, so the shift isn't given as a value."]}, "run_times": {"this_property": ["r²SCAN+rVV10 single point with electric field gradients (32 atoms, 50 k-points): 1.7 min on 4 vCPUs (Intel Xeon).", "r²SCAN+rVV10 single point (32 atoms, 50 k-points): 41 s on 16 vCPUs (AMD EPYC).", "Together these used 18 vCPU-minutes."]}}